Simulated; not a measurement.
{"series": "A molecule breaks one of a surface atom's bonds (the etchant: X₂; the proton's relay: none; the surface: Si₀.₅Ge₀.₅(100)-(2×1), with one X on each dimer atom; the site: atom 52, (*Ge)₂GeX₂; the bond: to *Ge (a back bond); the atom's end groups: X₂; the atom's bonds to the solid: 2; the earlier steps: 1 × X₂)", "what_changes": "the halogen X", "about": "These values are gathered from the members' own records, and the series may have further members that aren't given here. A pair of members is compared in the methods that have both. The methods disagree on it if two put it in opposite orders, each by more than any stated margin, and it's otherwise too close to tell if one is within that margin. Signs are counted likewise. A percentage is null where the mean size is within the margin. Agreement between methods doesn't show that they're right.", "quantities": [{"quantity": "the adsorption energy, in eV", "methods_and_checks": [{"for": ["F"], "about": "Plane-wave PAW DFT on slabs in the DFT code, with no zero-point terms. A learned potential proposed the structures, r²SCAN+rVV10 converged them, and any other method is a single point on those. Where 17 saddles from the same search were set against experiments, mostly for small molecules on silicon and metals, r²SCAN+rVV10's energy from the gas was off by 0.38 eV on average (70% of their mean size), and too low in 16. Against seven measured activation energies of eliminations from silanes, halodisilanes and germanes in the gas, r²SCAN+rVV10 with zero-point terms was off by 0.18 eV on average (8%), and missed our mark on the changes between like reactions (0.28 eV off, or about 100% of their mean size). On those molecules ωB97M-V (7%) and CCSD(T) (5%) met our marks. The highest step of one atom's removal didn't predict the measured activation energies of eight whole etches of Si and SiO₂, and missed our mark. Three of those, all by halogens or their atoms, had a stage for which no path to a stable product was found, and the other five were off by 0.8 eV on average (about 80%). RPBE has no dispersion term, so can put a state that dispersion binds, as it does a large adsorbed molecule, far too high. The methods' agreement is therefore also counted without it."}, {"for": ["Cl"], "about": "Plane-wave PAW DFT on slabs in the DFT code, with no zero-point terms. A learned potential proposed the structures, r²SCAN+rVV10 converged them, and any other method is a single point on those. Where 17 saddles from the same search were set against experiments, mostly for small molecules on silicon and metals, r²SCAN+rVV10's energy from the gas was off by 0.38 eV on average (70% of their mean size), and too low in 16. Against seven measured activation energies of eliminations from silanes, halodisilanes and germanes in the gas, r²SCAN+rVV10 with zero-point terms was off by 0.18 eV on average (8%), and missed our mark on the changes between like reactions (0.28 eV off, or about 100% of their mean size). On those molecules ωB97M-V (7%) and CCSD(T) (5%) met our marks. The highest step of one atom's removal didn't predict the measured activation energies of eight whole etches of Si and SiO₂, and missed our mark. Three of those, all by halogens or their atoms, had a stage for which no path to a stable product was found, and the other five were off by 0.8 eV on average (about 80%). RPBE has no dispersion term, so can put a state that dispersion binds, as it does a large adsorbed molecule, far too high. The methods' agreement is therefore also counted without it. A value “on a cluster” is a hybrid's on the slab, corrected to the named method on a cluster that is cut from it, and so isn't independent of that hybrid's."}], "members": [{"member": "F", "note": "Its own record lists a doubt. A search for the etchant's first reaction there has a record of its own.", "r²SCAN+rVV10": -0.2, "HSE06-D3(BJ)": 0.01, "rev-vdW-DF2": -0.09, "RPBE": 0.24, "ωB97M-V": -0.09}, {"member": "Cl", "note": "Its own record lists a doubt. Its layer is crowded, and the value includes that strain or its relief.", "r²SCAN+rVV10": -0.16, "CCSD(T) on a cluster": -0.18, "HSE06-D3(BJ)": -0.2, "rev-vdW-DF2": -0.14, "RPBE": 0.12, "ωB97M-V": -0.19}], "agreement": {"margin": 0.03, "all methods but RPBE and CCSD(T) on a cluster": {"on_each_member's_sign": {"agree": 1, "disagree": 0, "too_close_to_tell": 1}, "on_each_pair's_order": {"agree": 0, "disagree": 1}}, "all methods": {"on_each_member's_sign": {"agree": 0, "disagree": 2}, "on_each_pair's_order": {"agree": 0, "disagree": 1}}, "HSE06-D3(BJ) against r²SCAN+rVV10": {"on_each_member's_sign": {"agree": 1, "disagree": 0, "too_close_to_tell": 1}, "on_each_pair's_order": {"agree": 0, "disagree": 1}, "mean_difference": 0.085, "mean_absolute_difference_as_percent_of_the_mean_size": 69.4, "mean_absolute_difference_in_changes_between_members_as_percent_of_their_mean_size": 625.0}, "rev-vdW-DF2 against r²SCAN+rVV10": {"on_each_member's_sign": {"agree": 2, "disagree": 0}, "on_each_pair's_order": {"agree": 0, "disagree": 1}, "mean_difference": 0.065, "mean_absolute_difference_as_percent_of_the_mean_size": 36.1, "mean_absolute_difference_in_changes_between_members_as_percent_of_their_mean_size": 225.0}, "ωB97M-V against r²SCAN+rVV10": {"on_each_member's_sign": {"agree": 2, "disagree": 0}, "on_each_pair's_order": {"agree": 0, "disagree": 1}, "mean_difference": 0.04, "mean_absolute_difference_as_percent_of_the_mean_size": 38.9, "mean_absolute_difference_in_changes_between_members_as_percent_of_their_mean_size": 350.0}, "RPBE against r²SCAN+rVV10": {"on_each_member's_sign": {"agree": 0, "disagree": 2}, "on_each_pair's_order": {"agree": 0, "disagree": 1}, "mean_difference": 0.36, "mean_absolute_difference_as_percent_of_the_mean_size": 200.0, "mean_absolute_difference_in_changes_between_members_as_percent_of_their_mean_size": 400.0}}}, {"quantity": "the reaction energy, in eV", "methods_and_checks": [{"for": ["F"], "about": "Plane-wave PAW DFT on slabs in the DFT code, with no zero-point terms. A learned potential proposed the structures, r²SCAN+rVV10 converged them, and any other method is a single point on those. Where 17 saddles from the same search were set against experiments, mostly for small molecules on silicon and metals, r²SCAN+rVV10's energy from the gas was off by 0.38 eV on average (70% of their mean size), and too low in 16. Against seven measured activation energies of eliminations from silanes, halodisilanes and germanes in the gas, r²SCAN+rVV10 with zero-point terms was off by 0.18 eV on average (8%), and missed our mark on the changes between like reactions (0.28 eV off, or about 100% of their mean size). On those molecules ωB97M-V (7%) and CCSD(T) (5%) met our marks. The highest step of one atom's removal didn't predict the measured activation energies of eight whole etches of Si and SiO₂, and missed our mark. Three of those, all by halogens or their atoms, had a stage for which no path to a stable product was found, and the other five were off by 0.8 eV on average (about 80%). RPBE has no dispersion term, so can put a state that dispersion binds, as it does a large adsorbed molecule, far too high. The methods' agreement is therefore also counted without it."}, {"for": ["Cl"], "about": "Plane-wave PAW DFT on slabs in the DFT code, with no zero-point terms. A learned potential proposed the structures, r²SCAN+rVV10 converged them, and any other method is a single point on those. Where 17 saddles from the same search were set against experiments, mostly for small molecules on silicon and metals, r²SCAN+rVV10's energy from the gas was off by 0.38 eV on average (70% of their mean size), and too low in 16. Against seven measured activation energies of eliminations from silanes, halodisilanes and germanes in the gas, r²SCAN+rVV10 with zero-point terms was off by 0.18 eV on average (8%), and missed our mark on the changes between like reactions (0.28 eV off, or about 100% of their mean size). On those molecules ωB97M-V (7%) and CCSD(T) (5%) met our marks. The highest step of one atom's removal didn't predict the measured activation energies of eight whole etches of Si and SiO₂, and missed our mark. Three of those, all by halogens or their atoms, had a stage for which no path to a stable product was found, and the other five were off by 0.8 eV on average (about 80%). RPBE has no dispersion term, so can put a state that dispersion binds, as it does a large adsorbed molecule, far too high. The methods' agreement is therefore also counted without it. A value “on a cluster” is a hybrid's on the slab, corrected to the named method on a cluster that is cut from it, and so isn't independent of that hybrid's."}], "members": [{"member": "F", "note": "Its own record lists a doubt. A search for the etchant's first reaction there has a record of its own. It's to the lowest product found. The first search's product gives -6.10 eV in r²SCAN+rVV10. In the lowest product one of the etchant's atoms bridges two others.", "r²SCAN+rVV10": -6.23, "HSE06-D3(BJ)": -5.89, "rev-vdW-DF2": -5.81, "RPBE": -5.2, "ωB97M-V": -6.24}, {"member": "Cl", "note": "Its own record lists a doubt. Its layer is crowded, and the value includes that strain or its relief.", "r²SCAN+rVV10": -2.4, "CCSD(T) on a cluster": -2.29, "HSE06-D3(BJ)": -2.28, "rev-vdW-DF2": -2.18, "RPBE": -1.27, "ωB97M-V": -2.43}], "agreement": {"margin": 0.03, "all methods but RPBE and CCSD(T) on a cluster": {"on_each_member's_sign": {"agree": 2, "disagree": 0}, "on_each_pair's_order": {"agree": 1, "disagree": 0}}, "all methods": {"on_each_member's_sign": {"agree": 2, "disagree": 0}, "on_each_pair's_order": {"agree": 1, "disagree": 0}}, "HSE06-D3(BJ) against r²SCAN+rVV10": {"on_each_member's_sign": {"agree": 2, "disagree": 0}, "on_each_pair's_order": {"agree": 1, "disagree": 0}, "mean_difference": 0.23, "mean_absolute_difference_as_percent_of_the_mean_size": 5.3, "mean_absolute_difference_in_changes_between_members_as_percent_of_their_mean_size": 5.7}, "rev-vdW-DF2 against r²SCAN+rVV10": {"on_each_member's_sign": {"agree": 2, "disagree": 0}, "on_each_pair's_order": {"agree": 1, "disagree": 0}, "mean_difference": 0.32, "mean_absolute_difference_as_percent_of_the_mean_size": 7.4, "mean_absolute_difference_in_changes_between_members_as_percent_of_their_mean_size": 5.2}, "ωB97M-V against r²SCAN+rVV10": {"on_each_member's_sign": {"agree": 2, "disagree": 0}, "on_each_pair's_order": {"agree": 1, "disagree": 0}, "mean_difference": -0.02, "mean_absolute_difference_as_percent_of_the_mean_size": 0.5, "mean_absolute_difference_in_changes_between_members_as_percent_of_their_mean_size": 0.5}, "RPBE against r²SCAN+rVV10": {"on_each_member's_sign": {"agree": 2, "disagree": 0}, "on_each_pair's_order": {"agree": 1, "disagree": 0}, "mean_difference": 1.08, "mean_absolute_difference_as_percent_of_the_mean_size": 25.0, "mean_absolute_difference_in_changes_between_members_as_percent_of_their_mean_size": 2.6}}}]}